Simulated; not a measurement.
{"material": "amorphous Hf₉₁Sc₉ oxynitride with 7% N", "nominal_atomic_percent": {"Hf": 31.5, "N": 4.58, "O": 60.81, "Sc": 3.12}, "how_its_cells_were_made": "The learned potential PET-MAD-S 1.6 cooled 6 melts of about 101 atoms (starting temperature 4000 to 4500 K) at 88 to 290 K/ps, with its pressure corrected to DFT's, to 45% of their starting temperature, and then to 300 K in a few ps. VASP, in r²SCAN+rVV10 without spin, then relaxed each glass's atoms and volume at 0 K. Springs kept the hot anions from pairing. So fast a quench leaves more disorder than a real glass has, and the composition may really crystallise or unmix.", "cell": "Number 3 of 6. One cell's values scatter about the glass's.", "atoms_in_the_cell": {"Hf": 31, "N": 4, "O": 62, "Sc": 4}, "structure": {"method": "A learned potential's quench, last relaxed in r²SCAN+rVV10 by our DFT code.", "cubic_cell_side_angstrom": 10.747, "positions_angstrom": {"Hf": [[0.17, 8.2, 5.32], [2.64, 8.62, 2.58], [9.33, 9.15, 2.88], [1.96, 3.42, 7.57], [9.82, 0.39, 9.68], [10.37, 6.31, 7.8], [3.75, 9.16, 5.49], [6.57, 10.1, 0.39], [10.54, 5.8, 2.57], [4.49, 0.59, 2.56], [2.82, 6.93, 8.36], [7.42, 2.52, 0.05], [2.73, 5.74, 1.15], [2.11, 1.98, 10.42], [2.32, 5.79, 5.19], [10.2, 1.9, 1.76], [10.1, 4.35, 10.27], [5.23, 5.76, 6.67], [0.41, 7.87, 0.19], [5.06, 2.91, 4.89], [4.69, 4.12, 10.1], [10.02, 3.6, 5.1], [3.61, 9.79, 10.37], [4.55, 1.34, 8.11], [6.2, 9.02, 7.93], [2.14, 3.17, 2.6], [7.31, 4.81, 2.42], [8.18, 7.26, 0.25], [5.8, 7.75, 2.62], [9.03, 0.57, 6.43], [7.25, 3.52, 7.74]], "N": [[3.27, 3.77, 0.97], [3.42, 2.89, 9.06], [9.67, 7.51, 1.65], [4.74, 9.5, 1.44]], "O": [[2.52, 7.73, 4.43], [1.4, 7.16, 2.02], [3.5, 5.88, 10.03], [0.64, 9.23, 3.27], [0.56, 4.64, 8.61], [0.27, 1.6, 5.88], [4.69, 10.17, 6.97], [3.98, 7.02, 2.13], [8.87, 5.01, 3.89], [3.62, 2.3, 3.59], [9.5, 7.64, 6.65], [6.26, 1.11, 1.49], [8.9, 7.88, 4.26], [4.18, 4.78, 5.09], [3.87, 7.38, 6.55], [0.8, 3.18, 0.76], [9.46, 6.45, 9.62], [1.29, 6.9, 6.7], [7.89, 0.54, 10.24], [8.62, 2.09, 4.96], [0.86, 2.03, 8.7], [2.03, 9.03, 0.58], [3.12, 5.14, 7.33], [5.65, 4.99, 8.43], [6.02, 2.5, 9.27], [5.72, 0.98, 4.17], [1.07, 7.49, 9.07], [1.11, 1.38, 2.82], [1.69, 9.72, 6.0], [6.39, 3.42, 3.58], [9.47, 2.37, 10.56], [6.17, 3.93, 0.79], [2.73, 0.27, 9.03], [0.71, 5.66, 0.48], [3.06, 10.32, 3.76], [9.0, 5.12, 1.15], [8.31, 2.85, 1.98], [10.32, 10.52, 7.84], [0.31, 6.36, 4.45], [6.99, 8.5, 9.8], [5.36, 10.61, 9.5], [9.74, 9.22, 10.4], [9.01, 0.4, 2.5], [6.61, 6.3, 3.77], [2.13, 5.07, 3.16], [1.21, 4.11, 5.73], [8.58, 2.03, 7.73], [6.79, 4.66, 6.06], [9.33, 4.9, 6.61], [0.01, 3.58, 3.15], [5.68, 2.37, 6.75], [4.05, 8.35, 9.03], [3.33, 0.91, 0.87], [7.53, 10.16, 7.14], [6.66, 6.43, 1.19], [9.89, 10.1, 4.97], [7.44, 8.89, 1.81], [0.47, 0.65, 0.31], [2.96, 1.78, 6.72], [6.54, 7.34, 6.82], [8.15, 4.1, 9.48], [5.17, 8.74, 4.21]], "Sc": [[1.43, 0.48, 7.4], [8.08, 6.38, 5.37], [1.0, 0.25, 4.41], [7.44, 1.61, 3.32]]}}, "density": {"method": "The volume that VASP's r²SCAN+rVV10 gave after the learned potential's quench.", "known_error": "It was 4% from the measured density (root mean square) in 45 oxide glasses and dense films.", "g_per_cm3": 9.04}, "thermal_conductivity": {"method": "Calculated by the harmonic theory of Allen and Feldman, in r²SCAN+rVV10 without spin, by our plane-wave PAW DFT code. That relaxed the cell's atoms again at its volume, to 0.003 eV/Å, and found its force constants by perturbation theory, at 500 eV and Γ. They were interpolated to 4×4×4 wavevectors, with the long-ranged forces of the Born charges. A mode's diffusivity sums its couplings to the others by the heat flux, and we gave that sum's delta function a Gaussian's standard deviation of 1.1 meV, which is four spacings of the lower half of the modes. The modes have Bose–Einstein statistics, and the structure is frozen at every temperature. Anharmonicity, the long free paths of sound waves, any electrons' heat and a film's interfaces are left out.", "known_error": "It usually reads low, and it failed its check on films. For about 55 bulk oxide glasses at room temperature, it gave a median 0.8 of the measured value, and 0.65 to 1.1 for eight in ten. About a quarter of those were measured as diffusivities, which we multiplied by our own heat capacities. For 19 oxide and nitride films the median was 0.8 too, but that range was 0.5 to 1.6, and it predicted the changes between one laboratory's films no better than assuming none. In–Zn and In–Ga–Zn oxides read 0.45 to 0.75, and no oxide of Hf or Zr could be checked. Other temperatures are nearly unchecked, and the cold values can be much lower still, as Si₃N₄'s was at 100 K.", "cautions": ["Some of these results are doubtful; see the notes after them."], "at_300_k_w_per_m_k": 0.819, "along_x_y_and_z_at_300_k_w_per_m_k": [0.819, 0.811, 0.827], "by_temperature_w_per_m_k": {"100 K": 0.384, "150 K": 0.542, "200 K": 0.664, "250 K": 0.754, "300 K": 0.819, "400 K": 0.901, "500 K": 0.946, "600 K": 0.973}, "notes_on_the_results": {"cautions": ["In this cell, the Bragg reflections are near or over our limit for a glass, so there may be some crystalline order."]}}, "dielectric_response": {"method": "Perturbation theory in r²SCAN+rVV10 by our DFT code, on a shifted 2×2×2 mesh, with the ions' part from the harmonic modes at Γ. One soft mode can dominate that part in a cell.", "known_error": "These weren't themselves checked against measurements. In 356 oxide cells both constants were a median 2% above those of a method in VASP, whose static constant erred by about 25% against measured oxides. That one was 1.6 to 1.8 times too high for five of nine films with much La or Zr, and only 0.4 to 0.6 of the four highest measured constants, those of Nb₂O₅, SrTa₂O₆, LaLuO₃ and a bismuth borate.", "electronic_dielectric_constant": 4.58, "static_dielectric_constant": 20.7, "mean_born_charges_e": {"Hf": 4.97, "N": -3.06, "O": -2.54, "Sc": 3.87}}, "notes_on_the_results": {"remarks": ["2 of the 6 melts showed Bragg peaks at first, and ended amorphous only when cooled again, faster."]}, "run_times": ["r²SCAN+rVV10 relaxation, perturbation theory with a field and Allen–Feldman sums in our DFT code (101 atoms): 877 s on 16 vCPUs (AMD EPYC)."]}